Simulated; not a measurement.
{"material": "perovskite SrTiO₃ with 1 Ti for Sr and 1 Sr vacancy in 4 formula units, in the lowest arrangement found, stress-free", "wanted": "its permittivity, soft modes and gap, as a capacitor's dielectric", "series": ["perovskite SrTiO₃ with n times 1 Ti for Sr and 1 Sr vacancy, in the lowest arrangement found, stress-free: the share changes"], "method": "Plane-wave PAW DFT in VASP 6.6.1 (a patched build, r10 and r13), at 0 K and without spin, in a neutral periodic cell, Sr₂Ti₅O₁₂. It has a cutoff of 600 eV, mostly the GW potentials, a correction for Pulay stress, and 16 k-points, moved a quarter of a step off Γ. The learned potential PET-MAD relaxed all 3 distinct arrangements of the added and missing atoms. It then searched for distortions from 40 shaken starts, and PBEsol relaxed its lowest 3 minima and went on from the lowest. Each functional relaxed the atoms and the lattice itself, and went on downhill wherever a vibration at Γ was unstable, alone or with a strain, whose stiffness was taken from the learned potential. So only distortions with this cell's period were tried. PBEsol then relaxed the cell again from forms in which some or all of its oppositely polarised chains of octahedra were made parallel. None ended in another form of this phase that was clearly lower. PBEsol had put another form of the perovskite cell, with 2.2% less volume, within 11 meV per formula unit of its own, so r²SCAN+rVV10 and the LDA then relaxed it too. Each functional's values are for the lowest minimum of this phase that it reached, to within 0.5 meV per formula unit, and any force constants that it takes from PBEsol are for PBEsol's own relaxation of that form or of its start. Force constants are by central differences: along all 54 directions in PBEsol, and along the soft and polar ones (13 in r²SCAN+rVV10 and 12 in the LDA) in the others, with PBEsol's between the rest. Optical permittivities and Born charges are by perturbation theory, which VASP doesn't have for meta-GGAs. So each permittivity that is labelled r²SCAN+rVV10 has that functional's structure and forces, but PBEsol's optical part and Born charges on that structure. For fields of 1 MV/cm, the atoms are relaxed at fixed strain under the field's forces on their zero-field Born charges, with the symmetry that the field leaves. Gaps are on a finer mesh through Γ. A hybrid's is for the r²SCAN+rVV10 structure, as PBEsol's gap there plus the hybrid's change from it on a coarse mesh. The dielectric-dependent hybrid is PBE0 with its share of exact exchange set to 1 over PBEsol's mean optical permittivity there.", "definitions": "Permittivities are relative and at fixed strain, for one domain with classical ions at 0 K, and have no part from moving walls, hopping defects or carriers. a, b and c are the conventional axes of the ideal perovskite structure, as this cell deforms them. Where it shears them, values along a, b and c are along the three perpendicular directions that lie nearest to them. A mean is a third of the trace. A numerical range is for every force constant being 0.1 eV/Å² stiffer or softer, and a permittivity is given as over a value where a direction that carries a dipole is too flat to resolve. The permittivity between two fields is the change in electric displacement over the change in field, each applied to the relaxed cell. An axis's soft mode is the lowest transverse vibration that gives at least a tenth of the ions' permittivity along it, or else the one that gives most. Where several give about a tenth, a slight change in the forces can change which that is. A negative frequency is an imaginary one. A polar distortion is one that allows a polarisation which the ions on their ideal sites wouldn't, and may be only a dopant's off-centring. Shifts are from the nearest ideal sites, less the anions' mean shift. Their polarisation has no part from the electrons, and includes that of the atoms that move around a dopant or vacancy, which isn't ferroelectricity. Space groups hold within 0.012 Å, and coordinations are Hoppe's effective ones. A cell's framework is the bonds of the cations on Ti's sites, up to 1.3 times each one's mean length. The cell counts as its phase while it keeps most of the ideal framework's bonds, gains few others, and keeps roughly its shape, so it may be tilted, distorted, or rebuilt around a dopant.", "known_errors": ["Against measurements, where the first method is judged by marks that were set beforehand. In these checks alone, a cell with any polar distortion counts as having a 1/ε of 0, since none of the measured crystals is ferroelectric.", "1/ε of titanates and KTaO₃ at room temperature, in r²SCAN+rVV10, PBEsol and the LDA: 5 values are off by a mean 46%, 61% and 32%, or with signs −43%, −61% and −12% (mark 20%). That misses. Scored again afterwards, with each polar cell's own permittivity: 5 values are off by a mean 36%, 42% and 32%, or with signs −33%, −41% and −12%.", "1/ε of rutile, titanates and BaZrO₃ under 50 K, in r²SCAN+rVV10, PBEsol and the LDA: 6 values are off by a mean 32%, 49% and 31%, or with signs −27%, −49% and −2.7% (mark 20%). That misses.", "1/ε between undoped oxides or their axes, in r²SCAN+rVV10, PBEsol and the LDA: 20 changes are off by 23%, 24% and 26% of their mean size (mark 50%); the sign is right in 20, 20 and 20 of 20 (mark 80%). That passes. Scored again afterwards, with each polar cell's own permittivity: 20 changes are off by 24%, 26% and 26% of their mean size; the sign is right in 20, 19 and 20 of 20.", "1/ε with doping or alloying, in rutile, perovskites and MgO, where Al in rutile has only a sign, in r²SCAN+rVV10, PBEsol and the LDA: 7 changes are off by 132%, 122% and 136% of their mean size (mark 50%); the sign is right in 8, 5 and 7 of 10 (mark 80%). That misses. Scored again afterwards, with each polar cell's own permittivity: 7 changes are off by 62%, 72% and 63% of their mean size; the sign is right in 8, 6 and 7 of 10.", "Whether a crystal, alloy or strained film is ferroelectric when cold, in r²SCAN+rVV10, PBEsol and the LDA: it's right in 17, 15 and 17 of 19 (mark 80%). That passes.", "SrTiO₃'s permittivity between ±1 MV/cm at room temperature, from a fit that is probably extrapolated, and which of two directions in rutile a field lowers more, in r²SCAN+rVV10, PBEsol and the LDA: 1 value is off by 39%, 54% and 17%, or with signs 39%, 54% and 17% (mark 30%); the sign is right in 1, 1 and 1 of 1 (mark 100%). That misses.", "Undoped oxides' soft modes at room temperature, in r²SCAN+rVV10, PBEsol and the LDA: 11 values are off by a mean 17%, 27% and 15%, or with signs −14%, −27% and −9% (mark 15%). That misses.", "Undoped oxides' lattice constants at room temperature, in r²SCAN+rVV10, PBEsol and the LDA: 12 values are off by a mean 0.2%, 0.3% and 1.2%, or with signs −0.2%, −0.3% and −1.2% (mark 0.5%). That passes.", "Undoped oxides' optical permittivity, which for the first method is PBEsol's on its structure, in r²SCAN+rVV10, PBEsol and the LDA: 7 values are off by a mean 15%, 16% and 15%, or with signs 15%, 16% and 15% (mark 10%). That misses.", "Undoped oxides' gaps, mostly optical ones, in HSE06, the dielectric-dependent hybrid, r²SCAN+rVV10, PBEsol and the LDA: 18 values are off by a mean 8%, 6%, 29%, 42% and 40%, or with signs −2.6%, 3.0%, −29%, −42% and −40% (mark 10%); 11 changes are off by 38%, 20%, 38%, 48% and 43% of their mean size (mark 50%); the sign is right in 10, 11, 10, 9 and 10 of 11 (mark 80%). That passes.", "Undoped SrTiO₃ is slightly ferroelectric here in r²SCAN+rVV10 and PBEsol, but not in the LDA, so a change that undoes this can raise its permittivity. The real crystal isn't polar even when cold, because of its ions' quantum motion, which is left out here.", "A ferroelectric cell's permittivity is that of one frozen domain. So a dopant or strain that makes it more polar can lower it here, and yet raise it at room temperature, by bringing the Curie point nearer. No such permittivity has a check against measurements.", "A finer k-mesh moved a soft mode's force constant by up to 0.1 eV/Å² in rutile, anatase and SrTiO₃, which is about 3% of a permittivity of 100, and 30% of one of 1,000. Equivalent axes can differ by as much. Four cases were repeated whole on finer meshes, which moved their gaps by under 1%.", "In the first 63 repeats in Quantum ESPRESSO, with other potentials, PBEsol's 1/ε differed by a median 3%. Soft crystals differed more: KTaO₃'s permittivity was about 330 here and 2,500 there, and BaO's 109 and 75.", "A doped cell is one arrangement, and not an average over them. So the arrangement, and the cell's shape, can decide the sign of a change, and of a trend with the share.", "The learned potential slightly favours polar forms. Of the first 135 cells that were searched again from another seed, two ended lower, by 1 and 4 meV per formula unit. "], "doubts": ["Some of these results are doubtful; see the notes after them."], "static_permittivity_along_a_b_c": {"r²SCAN+rVV10": [15.8, 31.3, 26.0], "PBEsol": [16.4, 32.2, 27.0], "LDA": [22.8, 43.8, 48.8]}, "mean_static_permittivity": {"r²SCAN+rVV10": 24.4, "PBEsol": 25.2, "LDA": 38.5}, "principal_static_permittivities": {"r²SCAN+rVV10": [14.6, 26.8, 31.8], "PBEsol": [15.1, 27.7, 32.8], "LDA": [18.5, 48.1, 48.8]}, "optical_permittivity_along_a_b_c": {"PBEsol on the r²SCAN+rVV10 structure": [4.99, 5.37, 5.48], "PBEsol": [4.97, 5.35, 5.45], "LDA": [5.42, 6.03, 5.93]}, "along b (the most polarisable axis in PBEsol)": {"static_permittivity's_numerical_range": {"r²SCAN+rVV10": [30.7, 32.1], "PBEsol": [31.5, 32.9], "LDA": [43.0, 44.6]}, "permittivity_between_fields_of_±1_MV_per_cm": {"r²SCAN+rVV10": 31.3, "PBEsol": 32.2, "LDA": 43.5}, "polarisation_gained_in_each_field_uC_per_cm2": {"r²SCAN+rVV10": [2.65, 2.71], "PBEsol": [2.72, 2.8], "LDA": [3.75, 3.78]}, "energy_stored_in_each_field_J_per_cm3": {"r²SCAN+rVV10": [1.32, 1.36], "PBEsol": [1.35, 1.41], "LDA": [1.86, 1.88]}}, "soft_mode_along_a_b_c_per_cm": {"r²SCAN+rVV10": [354, 298, 319], "PBEsol": [343, 292, 309], "LDA": [112, 200, 95]}, "its_share_of_the_ions'_permittivity": {"r²SCAN+rVV10": [0.11, 0.28, 0.21], "PBEsol": [0.1, 0.23, 0.16], "LDA": [0.11, 0.48, 0.34]}, "the_cell's_lowest_and_highest_optical_vibration_per_cm": {"PBEsol": [83, 862]}, "gap_eV": {"r²SCAN+rVV10": 3.05, "PBEsol": 2.67, "LDA": 2.58, "HSE06": 4.26, "dielectric-dependent hybrid": 4.43}, "dielectric-dependent_hybrid's_share_of_exact_exchange": 0.189, "space_group": {"r²SCAN+rVV10": "P1, with a polar distortion", "PBEsol": "P1, with a polar distortion", "LDA": "Pm, with a polar distortion"}, "a_b_c_A": {"r²SCAN+rVV10": [4.047, 3.96, 3.732], "PBEsol": [4.066, 3.945, 3.729], "LDA": [3.923, 3.882, 3.688]}, "angles_deg": {"r²SCAN+rVV10": [88.3, 92.8, 86.3], "PBEsol": [88.3, 93.1, 86.3], "LDA": [90.0, 90.0, 94.8]}, "volume_per_formula_unit_A3": {"r²SCAN+rVV10": 59.57, "PBEsol": 59.57, "LDA": 55.98}, "mean_polar_shift_of_Ti_along_a_b_c_A": {"r²SCAN+rVV10": [-0.495, -0.088, 0.116], "PBEsol": [-0.503, -0.089, 0.121], "LDA": [-0.425, 0.173, 0.0]}, "polarisation_of_the_ions'_shifts_by_formal_charges_uC_per_cm2": {"r²SCAN+rVV10": 75.3, "PBEsol": 76.9, "LDA": 70.7}, "mean_angle_at_the_anions_that_join_octahedra_deg": {"r²SCAN+rVV10": 157.1, "PBEsol": 157.1, "LDA": 153.6}, "what_explains_them_in_r²SCAN+rVV10": {"by_element": {"Sr": {"mean_bond_A": 2.629, "shortest_bond_A": 2.448, "coordination": 9.2, "largest_shift_A": 0.36, "mean_PBEsol_born_charge_along_a_b_c_e": [2.55, 2.58, 2.54]}, "Ti": {"mean_bond_A": 1.894, "shortest_bond_A": 1.745, "coordination": 4.7, "largest_shift_A": 1.43, "mean_PBEsol_born_charge_along_a_b_c_e": [4.83, 5.52, 5.68]}, "O": {"largest_shift_A": 1.11, "mean_PBEsol_born_charge_along_a_b_c_e": [-2.44, -2.73, -2.79]}}, "framework's_bonds": {"ideal": 24, "lost": 1, "new": 0}, "valence_edge": {"over_the_mean_potential_at_the_oxygen_cores_eV": 122.32, "elements'_shares": {"O": 0.96}}, "conduction_edge": {"over_the_mean_potential_at_the_oxygen_cores_eV": 125.37, "elements'_shares": {"Ti": 0.93, "O": 0.06}}}, "changes": {"from": "perovskite SrTiO₃, stress-free", "1000 over the mean static permittivity": {"r²SCAN+rVV10": 39.5, "PBEsol": 36.6, "LDA": 24.5, "methods_agree_on_the_sign": "yes"}, "the permittivity between fields of ±1 MV/cm along the most polarisable axis": {"r²SCAN+rVV10": -207.7, "PBEsol": -234.8, "LDA": -151.5, "methods_agree_on_the_sign": "yes"}, "the gap, in eV": {"r²SCAN+rVV10": 0.67, "PBEsol": 0.55, "LDA": 0.6, "HSE06": 0.77, "dielectric-dependent hybrid": 1.01, "methods_agree_on_the_sign": "yes"}}, "wholly_in_r²SCAN+rVV10": {"method": "The same structure and force constants, with r²SCAN+rVV10's own optical permittivity and Born charges, from finite fields on a k-mesh of their own. In tests in PBEsol, such meshes made the optical permittivity 2 to 3% too low.", "static_permittivity_along_a_b_c": [15.3, 30.4, 25.0], "optical_permittivity_along_a_b_c": [4.59, 4.9, 4.95]}, "r²SCAN+rVV10_structure": {"cell_A": [[4.173, 4.087, -0.04], [3.914, -3.828, -0.155], [0.192, -0.114, -7.461]], "fractional_positions": {"Sr": "0.9708 0.9943 0.4858; 0.5171 0.5053 0.4811", "Ti": "0.8192 0.8822 0.9731; 0.0393 0.4578 0.7599; 0.9926 0.4943 0.2408; 0.4461 0.9682 0.7397; 0.4594 0.0169 0.2464", "O": "0.9510 0.4831 0.5187; 0.0324 0.6042 0.9944; 0.3051 0.2819 0.7260; 0.5523 0.0231 0.5020; 0.2527 0.2738 0.2701; 0.5042 0.9934 0.9931; 0.2297 0.7642 0.6999; 0.2636 0.7792 0.2917; 0.9003 0.1665 0.8431; 0.7188 0.7339 0.7722; 0.7707 0.2853 0.2334; 0.7746 0.7927 0.2285"}}, "notes_on_the_results": {"doubts": ["The perovskite cell ends in another form in the LDA than in r²SCAN+rVV10 and PBEsol, so their values are for different structures, in which some distances differ by about 0.5 Å or more, even at one volume.", "The functionals end in different space groups, which adds to their differences.", "In the LDA the cell is polar, so its permittivity may be a frozen ferroelectric's, and far from that at room temperature."]}, "run_times": ["a search with the learned potential PET-MAD, 3 runs (19 to 24 atoms): 63 to 157 s each on 16 vCPUs (AMD EPYC).", "PBEsol relaxation in VASP, 13 runs (19 to 24 atoms): 125 to 599 s each on 16 vCPUs (AMD EPYC, Intel Xeon).", "PBEsol forces on displaced atoms in VASP, 20 runs (19 to 24 atoms): 512 to 1,295 s each on 16 vCPUs (AMD EPYC, Intel Xeon).", "r²SCAN+rVV10 relaxation in VASP, 5 runs (19 to 24 atoms): 293 to 1,492 s each on 16 vCPUs (AMD EPYC, Intel Xeon).", "PBEsol permittivity and Born charges by perturbation theory in VASP, 5 runs (19 to 24 atoms): 620 to 1,308 s each on 16 vCPUs (AMD EPYC).", "r²SCAN+rVV10 forces on displaced atoms in VASP, 9 runs (19 to 24 atoms): 593 to 1,170 s each on 16 vCPUs (AMD EPYC, Intel Xeon).", "LDA relaxation in VASP, 5 runs (19 to 24 atoms): 243 to 877 s each on 16 vCPUs (AMD EPYC).", "LDA forces on displaced atoms in VASP, 9 runs (19 to 24 atoms): 91 to 787 s each on 16 vCPUs (AMD EPYC, Intel Xeon).", "r²SCAN+rVV10 relaxation under constant forces in VASP, 2 runs (19 atoms): 731 to 778 s each on 16 vCPUs (AMD EPYC).", "PBEsol relaxation under constant forces in VASP, 2 runs (19 atoms): 175 to 206 s each on 16 vCPUs (AMD EPYC, Intel Xeon).", "LDA permittivity and Born charges by perturbation theory in VASP, 2 runs (19 atoms): 568 to 597 s each on 16 vCPUs (AMD EPYC).", "LDA relaxation under constant forces in VASP, 4 runs (19 atoms): 167 to 210 s each on 16 vCPUs (AMD EPYC).", "r²SCAN+rVV10 levels on a fine mesh in VASP (19 atoms): 393 s on 16 vCPUs (AMD EPYC).", "PBEsol levels on a fine mesh in VASP, 4 runs (19 to 24 atoms): 176 to 295 s each on 16 vCPUs (AMD EPYC, Intel Xeon).", "LDA levels on a fine mesh in VASP (19 atoms): 141 s on 16 vCPUs (AMD EPYC).", "HSE06 single point in VASP, 3 runs (19 to 24 atoms): 371 to 667 s each on 32 vCPUs (AMD EPYC).", "dielectric-dependent hybrid single point in VASP (19 atoms): 386 s on 32 vCPUs (AMD EPYC).", "r²SCAN+rVV10 permittivity and Born charges in finite fields in VASP (19 atoms): 1,501 s on 32 vCPUs (AMD EPYC)."]}